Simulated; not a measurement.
{"formula": "Ba3V2S8", "space_group": "R-3m", "property": "electronic permittivity and Born charges", "method": {"name": "HSE06 perturbation theory, with the ions held, on the structure from r²SCAN+rVV10", "program": "dft", "known_error": "In our tests of HSE06 on 19 crystals without moments, the electronic permittivity was typically 2% from the measured one, and at worst 35% too low."}, "notes": ["Those differ slightly, which adds to the error of any difference between the runs, and can by itself fail a check.", "The indices and the reflectance, at normal incidence, hold well below the gap and above the vibrations, and the polarisability is by Clausius and Mossotti's relation. A single permittivity is a mean over directions, and the single index and the reflectance follow from the mean electronic permittivity. The principal indices are listed lowest first, and the birefringence is their spread.", "Tensors have x along a and y in the plane of a and b, and a Born tensor is that of the atom at its site's listed position, with a row for each direction of the field. An element's sites are numbered in the structure's order.", "The remaining notes are on the crystal's structure and ground state.", "The gap in r²SCAN+rVV10 is typically 20 to 30% too narrow, by our tests."], "caution": "Some of these results are doubtful; see the notes after them.", "values": {"electronic_permittivity": 5.98, "refractive_index": 2.44, "principal_refractive_indices": [2.36, 2.486, 2.486], "birefringence": 0.126, "reflectance_below_the_gap": 0.176, "electronic_polarisability_Å3_per_formula_unit": 49.9, "electronic_permittivity_tensor": [[6.18, 0, 0], [0, 6.18, 0], [0, 0, 5.57]], "born_charges_e": [{"site": "Ba1", "mean": 2.73, "tensor": [[3.04, 0, 0], [0, 3.04, 0], [0, 0, 2.11]]}, {"site": "Ba2", "mean": 3.23, "tensor": [[3.01, 0, 0], [0, 3.01, 0], [0, 0, 3.69]]}, {"site": "V", "mean": 3.2, "tensor": [[3.43, 0, 0], [0, 3.43, 0], [0, 0, 2.75]]}, {"site": "S1", "mean": -1.78, "tensor": [[-0.78, 0, 0], [0, -0.78, 0], [0, 0, -3.8]]}, {"site": "S2", "mean": -2.01, "tensor": [[-2.94, 0.95, 0.89], [0.95, -1.85, -0.51], [0.78, -0.45, -1.23]]}]}, "structure": {"cell": {"a": 6.659, "c": 26.192}, "sites": [["Ba", "3a", 0, 0, 0], ["Ba", "6c", 0, 0, 0.2096], ["V", "6c", 0, 0, 0.4077], ["S", "6c", 0, 0, 0.3265], ["S", "18h", 0.1613, 0.8387, 0.1043]], "relaxed_in": "r²SCAN+rVV10", "starting_structure": "a calculated one from the Open Quantum Materials Database"}, "ground_state": {"method": "r²SCAN+rVV10", "program": "dft", "energy_above_hull_meV_per_atom": 0, "magnetic_order": "none"}, "notes_on_the_results": {"notes": ["The field's k-mesh was a little too coarse. So HSE06's response is corrected by two thirds of the change that r²SCAN shows from that mesh to a converged one, since HSE06's electronic permittivity changed by about that share in our tests. Uncorrected, the mean electronic permittivity is 5.82.", "Where the gap without exact exchange is narrow or closed, as it is here, HSE06's electronic permittivity can be far off.", "The structure's stability wasn't tested in HSE06. In r²SCAN+rVV10 a vibration at Γ is imaginary, at 32i cm⁻¹."]}, "run_times": {"this_property": ["HSE06 single point (13 atoms, 16 k-points): 11 s on 16 vCPUs (AMD EPYC).", "HSE06 DFPT permittivity and Born charges with their ground state (13 atoms, 16 k-points): 6.4 min on 16 vCPUs (AMD EPYC).", "r²SCAN DFPT permittivity and Born charges with their ground state (13 atoms, 16 k-points): 1.8 min on 4 vCPUs (Intel Xeon).", "r²SCAN DFPT permittivity and Born charges with their ground state (13 atoms, 49 k-points, further k-points of its own for the field's response): 29 s on 16 vCPUs (AMD EPYC).", "Together these used 2.0 vCPU-hours."]}}